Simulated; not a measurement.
{"formula": "BN", "space_group": "P6_3/mmc", "property": "point defect", "of": {"defect": "interstitial Li"}, "method": {"name": "r²SCAN+rVV10 supercell at one k-point, searched from several starting structures in PBEsol, corrected for its size, and set against HSE06's band edges", "program": "VASP 6.6.1, with our DFT code for the band edges and the permittivity, and pydefect 0.10.1 for the correction", "known_error": "This sort of defect wasn't checked systematically, but donors' levels deeper than 0.1 eV were 0.4 eV from measured ones on average, and anion vacancies' 0.6 eV; formation energies were 0.5 eV off for Schottky and Frenkel pairs, nearly all in halides, and a like calculation of neutral oxygen vacancies was 0.8 eV off."}, "notes": ["Only the nearest neighbours are listed, so longer bonds may be left out.", "The remaining notes are on the crystal's structure and ground state.", "The gap in r²SCAN+rVV10 is typically 20 to 30% too narrow, by our tests."], "caution": "Some of these results are doubtful; see the notes after them.", "structure": {"cell": {"a": 2.499, "c": 7.006}, "sites": [["B", "2c", "1/3", "2/3", 0.25], ["N", "2b", 0, 0, 0.25]], "relaxed_in": "r²SCAN+rVV10", "starting_structure": "a calculated one from the Materials Project"}, "values": {"stable_charges": null, "transition_levels": null, "formation_energy_with_fermi_level_at_valence_band_top_eV": null, "formation_energy_with_fermi_level_in_mid_gap_eV": null}, "ground_state": {"method": "r²SCAN+rVV10", "program": "our DFT code", "energy_above_hull_meV_per_atom": 14, "magnetic_order": "none"}, "notes_on_the_results": {"notes": ["Charges from +1 to −1 were calculated, in a supercell of 80 atoms whose images lie 9.6 Å apart. There, at one mean-value k-point, away from Γ, VASP relaxed three defect structures with PBEsol, and then, with r²SCAN+rVV10, the best at each charge that the defect held. A relaxation stops, often at its first step in the second functional, once it is predicted to gain under 4 meV more in the first or 8 meV in the second, and that gain is counted. One that runs out of steps may have up to 50 meV left. The size correction (after Kumagai and Oba) uses a static permittivity of 2.6 to 6.0 by axis.", "The band edges are HSE06's, by our DFT code, 4.8 eV apart. Aligned by the mean electrostatic potential, HSE06's valence-band top lies 0.51 eV below r²SCAN+rVV10's, and its conduction-band bottom 0.26 eV above r²SCAN+rVV10's, whose gap is 3.99 eV with the supercell's settings. Unless it is said below, a deep level stays put while those edges move, so its depth changes by that edge's shift.", "The defect's levels aren't settled, since at a charge of −1 the whole cell rearranged. Started from the same rearrangement, the perfect supercell falls by 0.51 eV in PBEsol, so at the search's rough settings the crystal itself isn't stable.", "The study goes on without counting those runs of the defect, so none of the numbers below is settled. That leaves no calculated state at a charge of −1, though one there may be stable. It may lie far lower, so any formation energy below may be far too high, and any charge beyond those that were calculated is a guess. As the Fermi level rises through the gap, the defect's charge goes from +1 to 0. (+1/0) lies 3.73 eV above the valence-band top and 1.04 eV below the conduction-band bottom: its electron traps itself on a single B (one with 1 Li and 3 N neighbours). That comes from the closed shell's own orbital, counted from the band edge, which avoids the self-interaction that spreads such a carrier. This level moves with that edge, so HSE06's shift is no part of its depth. In our tests an electron that spreads this far over its neighbours came out up to 1 eV deeper than in HSE06, where that charge often wasn't stable.", "At a charge of +1, it has 4 B at 2.10 to 2.30 Å and 6 N at 2.20 to 2.44 Å. At a charge of 0 the defect has the trapped electron. 51% of its orbital is on one B, with 19% in all on three N nearby. The B's 3 bonds to N, of 1.44 Å, lengthen by 0.07 Å, and its bond to Li, of 2.10 Å, shortens by 0.02 Å. The B moves 0.23 Å relative to those neighbours.", "Formation energy, not settled: 0.35 eV with the Fermi level in mid-gap (−2.03 eV at the valence-band top and 1.70 eV at the conduction-band bottom), under the conditions of growth that favour the defect most, with a chemical potential, counted from the element at 0 K, of −0.19 eV for Li, in equilibrium with solid LiB₃ from the Materials Project and solid Li₃BN₂ from the Materials Project. Where the energy is below zero, the defect would form until it had moved the Fermi level.", "At a charge of 0 the defect can capture a hole from the valence-band top, which frees 3.73 eV. Its luminescence isn't settled, since its levels aren't, so these numbers are only for information. The atoms then move, by 1.5 amu^½ Å in mass-weighted distance, and give 1.07 eV to phonons, so the emission peaks at 2.65 eV. Of that relaxation, 0.15 eV is the correction for the cell's size, mostly for the ions' polarisation beyond it. The motion and its forces are only those within the cell. By the forces that set off that motion, the phonons' mean energy is 103 meV, and so the Huang–Rhys factor is 10. That makes the band 0.78 eV wide at half its height in the cold, and 0.80 eV at 300 K. The two states' parabolas cross 1.6 eV up, which is the classical barrier to capture without light. Any error in HSE06's gap passes into these energies.", "At a charge of −1 at least one starting structure didn't settle, or rearranged the whole cell, and is left out.", "These further numbers aren't settled. A state at a charge of −1 isn't counted, since the whole cell rearranged. If it is counted, then by r²SCAN+rVV10's own states, at +1, 0 and −1, without the trapped one, (0/−1) lies 0.50 eV below the conduction-band bottom. A rearranged cell's energy may include the 0.51 eV that the perfect supercell gains too.", "The remaining notes are on the crystal's structure and ground state.", "The crystal lies 14 meV per atom above another structure of this formula, a measured one (COD 9008997) in space group P6_3/mmc too but with its atoms arranged differently."]}, "run_times": {"this_property": ["Our DFT code, r²SCAN single point, 2 runs (4 atoms): 4 s (324 k-points) and 4 s (1,350 k-points) on 4 vCPUs (AMD EPYC).", "Our DFT code, r²SCAN single point with band energies, 4 runs (4 atoms): from 4 s (324 k-points, bands at 154 k-points) to 4 s (576 k-points, bands at 4 k-points) on 4 vCPUs (AMD EPYC), summing to 16 s.", "Our DFT code, HSE06 single point with band energies (4 atoms, 192 k-points, bands at 3 k-points): 6 s on 16 vCPUs (AMD EPYC).", "Our DFT code, r²SCAN DFPT Γ-point phonons, permittivity and Born charges with their ground state (4 atoms, 324 k-points, 324-point k-mesh for the density and further k-points of its own for the field's response): 9 s on 4 vCPUs (AMD EPYC).", "pydefect, finite-size charge corrections, 8 runs: 2 to 3 s each on 4 vCPUs (AMD EPYC), summing to 17 s.", "Its runs, timed or not, include those on the perfect crystal, and any on an element, but not those behind its hull of competing phases."]}}